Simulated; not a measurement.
{"formula": "Na2SO3", "space_group": "P-3", "property": "formation and cohesive energy", "units": {"formation energy": "eV per atom", "cohesive energy": "eV per atom"}, "notes": ["These energies are for 0 K, without zero-point motion, and without spin–orbit coupling unless their method names it.", "The starting structure is a calculated one from the Materials Project, with 12 atoms in the primitive cell.", "A method without structure_from relaxed the crystal itself. Its time sums all of its runs on this crystal, with any search of magnetic orders. A method with structure_from starts from that ground state, whose runs its time leaves out, and so does one with relaxed_again_from, which then relaxes the crystal by its own method. Runs on elements and free atoms, which many crystals share, are mostly left out too. Machines differ, so like runs' times can differ severalfold. K-points are counted before symmetry."], "calculated": {"learned potentials": [{"method": "MACE-MPA-0 (a learned potential that was trained on PBE), at its own relaxed structure and not DFT's", "program": "UPET 0.3.1; MACE 0.3.16; ASE 3.30", "values": {"formation energy": -1.619}, "vCPU_hours": 0.52, "longest_run": "The learned potentials MACE-MPA-0, PET-MAD, PET-OMat and PET-OMATPES, relaxation in each (32 atoms): 1.9 min on 4 vCPUs (AMD EPYC)", "time_is_shared_with": ["PET-MAD", "PET-OMATPES", "PET-OMat"]}, {"method": "PET-MAD (a learned potential that was trained on r²SCAN), at its own relaxed structure and not DFT's", "program": "UPET 0.3.1; MACE 0.3.16; ASE 3.30", "values": {"formation energy": -1.821}, "vCPU_hours": 0.52, "longest_run": "The learned potentials MACE-MPA-0, PET-MAD, PET-OMat and PET-OMATPES, relaxation in each (32 atoms): 1.9 min on 4 vCPUs (AMD EPYC)", "time_is_shared_with": ["PET-OMATPES", "PET-OMat", "MACE-MPA-0"]}, {"method": "PET-OMat (a learned potential that was trained on PBE), at its own relaxed structure and not DFT's", "program": "UPET 0.3.1; MACE 0.3.16; ASE 3.30", "values": {"formation energy": -1.68}, "vCPU_hours": 0.52, "longest_run": "The learned potentials MACE-MPA-0, PET-MAD, PET-OMat and PET-OMATPES, relaxation in each (32 atoms): 1.9 min on 4 vCPUs (AMD EPYC)", "time_is_shared_with": ["PET-MAD", "PET-OMATPES", "MACE-MPA-0"]}, {"method": "PET-OMATPES (a learned potential that was trained on r²SCAN), at its own relaxed structure and not DFT's", "program": "UPET 0.3.1; MACE 0.3.16; ASE 3.30", "values": {"formation energy": -1.824}, "vCPU_hours": 0.52, "longest_run": "The learned potentials MACE-MPA-0, PET-MAD, PET-OMat and PET-OMATPES, relaxation in each (32 atoms): 1.9 min on 4 vCPUs (AMD EPYC)", "time_is_shared_with": ["PET-MAD", "PET-OMat", "MACE-MPA-0"]}], "the local density approximation": [{"method": "LDA", "program": "our DFT code", "notes": ["Its PAW files were made for PBE, and in tests two programs' LDA formation energies typically differed by 0.01 eV per atom, and by 0.02 in oxides."], "values": {"formation energy": -1.93}, "vCPU_hours": 0.064, "longest_run": "Our DFT code, LDA single point (12 atoms, 324 k-points): 14 s on 4 vCPUs (Intel Xeon)"}], "GGAs": [{"method": "BLYP", "program": "our DFT code", "values": {"formation energy": -1.679}, "vCPU_hours": 0.077, "longest_run": "Our DFT code, BLYP single point (12 atoms, 294 k-points): 16 s on 4 vCPUs (Intel Xeon)"}, {"method": "PBE", "program": "VASP 6.6.1", "values": {"formation energy": -1.662}}, {"method": "PBE", "program": "our DFT code", "values": {"formation energy": -1.658}, "vCPU_hours": 0.062, "longest_run": "Our DFT code, PBE single point (12 atoms, 294 k-points): 15 s on 4 vCPUs (Intel Xeon)"}, {"method": "PBEsol", "program": "our DFT code", "values": {"formation energy": -1.729}, "vCPU_hours": 0.046, "longest_run": "Our DFT code, PBEsol single point (12 atoms, 294 k-points): 14 s on 4 vCPUs (Intel Xeon)"}, {"method": "PBEsol", "program": "VASP 6.6.1", "values": {"formation energy": -1.731}}, {"method": "revPBE", "program": "our DFT code", "values": {"formation energy": -1.542}, "vCPU_hours": 0.06, "longest_run": "Our DFT code, revPBE single point with band energies (12 atoms, 4×4×4 k-mesh, bands at 89 k-points): 15 s on 4 vCPUs (Intel Xeon)"}, {"method": "RPBE", "program": "our DFT code", "values": {"formation energy": -1.537}, "vCPU_hours": 0.061, "longest_run": "Our DFT code, RPBE single point with band energies (12 atoms, 4×4×4 k-mesh, bands at 89 k-points): 23 s on 4 vCPUs (Intel Xeon)"}], "GGAs with dispersion forces": [{"method": "BEEF-vdW", "program": "VASP 6.6.1", "values": {"formation energy": -1.69}}, {"method": "optB86b-vdW", "program": "VASP 6.6.1", "values": {"formation energy": -1.786}}, {"method": "optB88-vdW", "program": "VASP 6.6.1", "values": {"formation energy": -1.827}}, {"method": "PBE+D3", "program": "our DFT code", "values": {"formation energy": -1.75}, "vCPU_hours": 0.061, "longest_run": "Our DFT code, PBE+D3 single point (12 atoms, 294 k-points): 16 s on 4 vCPUs (Intel Xeon)"}, {"method": "rev-vdW-DF2", "program": "VASP 6.6.1", "values": {"formation energy": -1.767}}, {"method": "revPBE+D3", "program": "our DFT code", "values": {"formation energy": -1.722}, "vCPU_hours": 0.05, "longest_run": "Our DFT code, revPBE+D3 single point with band energies (12 atoms, 72 k-points, bands at 89 k-points): 12 s on 4 vCPUs (Intel Xeon)"}, {"method": "rVV10", "program": "VASP 6.6.1", "values": {"formation energy": -1.775}}, {"method": "vdW-DF-cx", "program": "VASP 6.6.1", "values": {"formation energy": -1.746}}, {"method": "vdW-DF2", "program": "VASP 6.6.1", "values": {"formation energy": -1.804}}, {"method": "vdW-DF3-opt2", "program": "VASP 6.6.1", "values": {"formation energy": -1.792}}, {"method": "BEEF-vdW, with its ensemble's spread", "program": "VASP 6.6.1", "relaxed_again_from": "r²SCAN", "uncertainty_of_the_calculation": {"formation energy": 0.16}, "values": {"formation energy": -1.69}}], "meta-GGAs": [{"method": "LAK", "program": "VASP 6.6.1", "values": {"formation energy": -1.855}}, {"method": "MS2", "program": "VASP 6.6.1", "values": {"formation energy": -1.716}}, {"method": "revTPSS", "program": "VASP 6.6.1", "notes": ["In our tests this functional took one or more elements, which it isn't run on, to energies that seem too low by over 0.1 eV per atom. A compound could do the same."], "values": {"formation energy": -1.664}}, {"method": "r²SCAN", "program": "our DFT code", "values": {"formation energy": -1.813, "cohesive energy": 4.08}, "vCPU_hours": 0.074, "longest_run": "Our DFT code, r²SCAN single point (12 atoms, 294 k-points): 15 s on 4 vCPUs (Intel Xeon)"}, {"method": "r²SCAN", "program": "VASP 6.6.1", "values": {"formation energy": -1.825, "cohesive energy": 4.08}}, {"method": "r²SCAN", "program": "ABINIT 10.8.3", "notes": ["With this program's PAW files, the formation energies of some oxides, nitrides and fluorides lay 0.04 to 0.07 eV per atom from another program's in tests."], "values": {"formation energy": -1.793}}, {"method": "r²SCAN+D3", "program": "our DFT code", "values": {"formation energy": -1.86}, "vCPU_hours": 0.076, "longest_run": "Our DFT code, r²SCAN+D3 single point (12 atoms, 324 k-points): 16 s on 4 vCPUs (Intel Xeon)"}, {"method": "r²SCAN+D4", "program": "our DFT code", "values": {"formation energy": -1.842}, "vCPU_hours": 0.077, "longest_run": "Our DFT code, r²SCAN+D4 single point (12 atoms, 294 k-points): 16 s on 4 vCPUs (Intel Xeon)"}, {"method": "r²SCAN+rVV10", "program": "our DFT code", "values": {"formation energy": -1.852, "cohesive energy": 4.17}, "vCPU_hours": 0.081, "longest_run": "Our DFT code, r²SCAN+rVV10 single point (12 atoms, 72 k-points, spin-polarised): 12 s on 4 vCPUs (Intel Xeon)"}, {"method": "SCAN", "program": "VASP 6.6.1", "values": {"formation energy": -1.858}}], "hybrid functionals": [{"method": "B3LYP", "program": "our DFT code", "values": {"formation energy": -1.767}, "vCPU_hours": 0.18, "longest_run": "Our DFT code, r²SCAN single point (12 atoms, 294 k-points): 15 s on 4 vCPUs (Intel Xeon)"}, {"method": "HSE06", "program": "our DFT code", "values": {"formation energy": -1.712}, "vCPU_hours": 0.2, "longest_run": "Our DFT code, HSE06 relaxation (12 atoms, 18 k-points, 8 steps): 16 s on 16 vCPUs (AMD EPYC)"}, {"method": "HSE06", "program": "VASP 6.6.1", "values": {"formation energy": -1.717}}, {"method": "HSE06+D3", "program": "our DFT code", "values": {"formation energy": -1.816}, "vCPU_hours": 0.2, "longest_run": "Our DFT code, r²SCAN+rVV10 single point (12 atoms, 72 k-points, spin-polarised): 12 s on 4 vCPUs (Intel Xeon)"}, {"method": "HSEsol", "program": "our DFT code", "values": {"formation energy": -1.777}, "vCPU_hours": 0.92, "longest_run": "Our DFT code, HSEsol relaxation (12 atoms, 18 k-points, 5 steps): 2.7 min on 16 vCPUs (AMD EPYC)"}, {"method": "PBE0", "program": "our DFT code", "values": {"formation energy": -1.72}, "vCPU_hours": 0.21, "longest_run": "Our DFT code, PBE0 relaxation (12 atoms, 18 k-points, 8 steps): 17 s on 16 vCPUs (AMD EPYC)"}, {"method": "r²SCAN0", "program": "our DFT code", "values": {"formation energy": -1.827}, "vCPU_hours": 0.21, "longest_run": "Our DFT code, r²SCAN0 relaxation (12 atoms, 18 k-points, 7 steps): 21 s on 16 vCPUs (Intel Xeon)"}, {"method": "r²SCANh", "program": "our DFT code", "values": {"formation energy": -1.819}, "vCPU_hours": 0.18, "longest_run": "Our DFT code, r²SCAN single point (12 atoms, 294 k-points): 15 s on 4 vCPUs (Intel Xeon)"}], "the RPA": [{"method": "RPA", "program": "VASP 6.6.1", "structure_from": "r²SCAN", "uncertainty_of_the_calculation": {"formation energy": 0.04, "cohesive energy": 0.05}, "notes": ["The RPA's orbitals, r²SCAN's and not PBEsol's, were chosen here partly because they matched measured energies and volumes slightly better, in tests that may have included this crystal.", "In our tests on seven salts of Na, the RPA's formation energies on r²SCAN's orbitals were lower in VASP than in a second program, by 0.02 to 0.04 eV per atom."], "values": {"formation energy": -1.85, "cohesive energy": 3.86}}], "quantum Monte Carlo and coupled clusters": [{"method": "AFQMC", "program": "Our DFT code; VASP 6.6.1", "structure_from": "r²SCAN", "uncertainty_of_the_calculation": {"cohesive energy": 0.09}, "notes": ["Our DFT code calculated the energy by auxiliary-field quantum Monte Carlo (AFQMC) for the structure that r²SCAN relaxed, in a supercell of 12 atoms at one k-point, with a basis made from PBEsol's orbitals. VASP carried it to the infinite crystal by the random-phase approximation (RPA) on Hartree–Fock orbitals."], "values": {"cohesive energy": 4.07}}, {"method": "diffusion Monte Carlo", "program": "QMCPACK 4.4.0; Quantum ESPRESSO 7.5", "structure_from": "r²SCAN", "uncertainty_of_the_calculation": {"cohesive energy": 0.07}, "values": {"cohesive energy": 4.03}}]}, "without_a_value": [{"methods": ["AM05 in VASP"], "why": "It ran, and gave no value of this that we count. Its report says: Elemental S couldn't be calculated in AM05, so there is no formation energy."}, {"methods": ["r²SCAN-L in VASP"], "why": "Our set-up doesn't run it."}, {"methods": ["OFR2 in VASP"], "why": "Our set-up doesn't run it."}]}